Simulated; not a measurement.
{"formula": "La5ZnSe4", "space_group": "I4/mmm", "property": "electric field gradients and quadrupole couplings", "method": {"name": "r²SCAN+rVV10", "program": "dft", "known_error": "In our tests on 74 crystals, 83 quadrupole couplings of various elements lay typically 10% from the measured ones, and within 25% four times in five, though small ones can be far off."}, "notes": ["The gradients are for atoms at rest. Vzz is the tensor's principal value of largest size. A coupling is the size of eQVzz/h, for the isotope's tabulated quadrupole moment Q (Stone, IAEA, INDC(NDS)-0833, 2021). A site's number counts its element's sites in the structure's order."], "caution": "Some of these results are doubtful; see the notes after them.", "values": {"sites": {"La1": {"Vzz_1e21_V_per_m2": -3.21, "asymmetry": 0.0, "Vzz_axis": "along c (towards a neighbouring Se)", "isotope": "139La", "quadrupole_coupling_size_MHz": 16.0, "highest_NQR_line_MHz": 3.43}, "La2": {"Vzz_1e21_V_per_m2": -0.62, "asymmetry": 0.0, "Vzz_axis": "along c (towards a neighbouring Se)", "isotope": "139La", "quadrupole_coupling_size_MHz": 3.11, "highest_NQR_line_MHz": 0.666}, "La3": {"Vzz_1e21_V_per_m2": -2.51, "asymmetry": 0.0, "Vzz_axis": "along c (along its bonds to Se and Zn)", "isotope": "139La", "quadrupole_coupling_size_MHz": 12.5, "highest_NQR_line_MHz": 2.68}, "Zn": {"Vzz_1e21_V_per_m2": -5.73, "asymmetry": 0.0, "isotope": "67Zn", "quadrupole_coupling_size_MHz": 16.9, "highest_NQR_line_MHz": 5.07}, "Se1": {"Vzz_1e21_V_per_m2": -0.96, "asymmetry": 0.0}, "Se2": {"Vzz_1e21_V_per_m2": 1.3, "asymmetry": 0.0}}}, "structure": {"cell": {"a": 4.305, "c": 30.75}, "sites": [["La", "2a", 0, 0, 0], ["La", "4e", 0, 0, 0.1992], ["La", "4e", 0, 0, 0.3991], ["Zn", "2b", 0, 0, 0.5], ["Se", "4e", 0, 0, 0.1011], ["Se", "4e", 0, 0, 0.2993]], "relaxed_in": "r²SCAN+rVV10", "starting_structure": "a calculated one from the Alexandria database"}, "ground_state": {"method": "r²SCAN+rVV10", "program": "dft", "energy_above_hull_meV_per_atom": 37, "magnetic_order": "none"}, "notes_on_the_results": {"notes": ["At La2, a coarser mesh of k-points changes the gradient by 22%.", "At Zn, Se1 and Se2, a coarser mesh of k-points may change the gradient by up to a quarter, or by 0.04 × 10²¹ V/m² where it is small."]}, "run_times": {"this_property": ["r²SCAN+rVV10 single point with electric field gradients, 2 runs (10 atoms): 14 s (675 k-points) and 25 s (1,600 k-points) on 16 vCPUs (AMD EPYC)."]}}